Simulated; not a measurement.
{"step": "Ta(CH3O)2N* + H* → Ta(CH3O)N* + CH3OH*", "face": "ε-TaN(10-11)", "about": "Part of a network of reactions for the thermal atomic layer deposition of TaN on itself. The slab was cut from the crystal at rev-vdW-DF2's lattice (a = 5.210, c = 2.913 Å), and is 9.2 Å thick, with its lowest 58% of atoms held and N outermost. In rev-vdW-DF2 it had the lowest surface energy of 12 endings with the film's own formula, of 4 low-index faces that aren't polar, each in its smallest cell. In rev-vdW-DF2's tests of this slab with Cl, CO and an adatom, a finer k-mesh than the energies' moved an energy of adsorption by up to 0.02 eV (0.7%), a wider cell (where the site was the same) by 0.006 eV (0.3%), and more held layers by 0.03 eV (1.1%), where the percentages are of those energies' mean size. Vibrations are taken on a rigid slab, so by the reduced mass the stretch of a bond to one of its N, other than H's, can be a quarter or more too low. The film is taken to be this form of the crystal, though it may grow in another, or be amorphous.", "method": "Plane-wave PAW DFT in our DFT code. rev-vdW-DF2 made the structures and vibrations, from starts that learned potentials proposed, and r²SCAN+rVV10, optB88-vdW and RPBE are single points on those structures. optB88-vdW is close kin to rev-vdW-DF2, so their agreement shows little, and RPBE has no dispersion, so it binds large fragments too weakly. A star marks what is adsorbed. Each fragment is alone in its cell on a clean face, where a film that grows is crowded and rough. Energies are electronic, with no zero-point energy unless they say so. The slab is Ta48N48, with its lowest 56 atoms held, in a cell of 1.12 nm² by 27.5 Å, with a dipole correction. Its k-mesh is 2×2 shifted for structures and 3×3 shifted for energies, which are extrapolated from a Gaussian smearing of 0.2 eV. Each energy had a search for lower electronic states. rev-vdW-DF2's also tested for a magnet, and the other methods have spin only where it found one. Wavenumbers are with the slab held still, so by the reduced mass the stretch of a bond to one of its atoms is too low, by up to about half where that atom is much the lighter. Reactants and products are each at their lowest found, and apart, from runs that aren't among those timed here. Atoms count as bonded within 1.22 times the sum of their covalent radii plus 0.1 Å, and hollows of different stacking aren't told apart.", "search": "The learned potential PET-MAD began 36 scans and 80 guesses with the bonds half made, and refined the lowest, which it also tried at 24 other places. Another learned potential climbed from 32 copies of the lowest tops. DFT tried 3 of the lowest paths, and a lower one may exist. Moves between sites and conformers are taken to be faster than the step. One calculator jumped between all these structures, which is the likely cause of any warning on its trajectory's energy.", "known_errors": ["Against 15 barriers of small molecules on Ru, Rh, Ir and NiAl, derived from measurements (three are those of functionals that match molecular beams, one of them RPBE), the mean absolute error was 0.41 eV (46% of the mean size) in rev-vdW-DF2, 0.50 (55%) in r²SCAN+rVV10, 0.35 (39%) in optB88-vdW and 0.16 (18%) in RPBE. On average rev-vdW-DF2 put the 7 from the gas 0.56 eV (77%) too low, the 5 splittings on the surface 0.29 eV (31%) too low and the 3 recombinations 0.28 eV (22%) too high. In rev-vdW-DF2, 29 differences between them of over 0.2 eV (0.87 on average) were 58% off, and 86% had the right sign. So rev-vdW-DF2 missed our pass mark (0.2 eV and 25%, with differences under 50% off and 85% right in sign). RPBE met it. Trends between faces are barely tested. No measured case had a halogen, a precursor or a large ligand, or was on Mo or a silicide.", "In all 26 whole reactions that were checked against tabulated enthalpies (of metal halides, carbonyls and RuO₄), all four methods put the way from the gaseous precursor to the film too far uphill, by a mean 1.6 to 1.9 eV a molecule (47% to 57% of the mean size). Their spread doesn't show this error, and how it's shared among the steps is unknown.", "A random 162 steps were searched again on PET-MAD alone, about three times as hard and from another seed. In rev-vdW-DF2 its top was over 0.1 eV lower (about 14% of a typical barrier) in 24, and that much higher in 11. Only 10 of the lower ones were converged saddles that lead to the products, and those were at most 0.5 eV lower.", "As a test of the program alone, VASP made r²SCAN+rVV10 single points on the same structures for 1099 steps of smaller fragments without spin. Its barriers differed from our DFT code's by a mean 0.004 eV (0.6% of their mean size), and by at most 0.03."], "outcome": "The top is a saddle that was converged on DFT's forces, with a negative curvature along its mode. DFT relaxations from its two sides gave the structures before and after it. Those could stop at 0.05 eV/Å, so either may be a shelf and no true minimum. It's the highest point of a path of several stages, not all of which DFT followed.", "top_above_the_reactants_eV": {"rev-vdW-DF2": 2.44, "r²SCAN+rVV10": 2.63, "optB88-vdW": 2.59, "RPBE": 2.41, "range": "0.22 eV, 9% of their mean size (0.19 eV without RPBE)"}, "reaction_energy_eV": {"rev-vdW-DF2": 1.95, "r²SCAN+rVV10": 2.09, "optB88-vdW": 2.06, "RPBE": 1.68, "range": "0.41 eV, 21% of their mean size (0.14 eV without RPBE)", "signs": "agree"}, "rates": {"about": "By transition-state theory, at kT/h over the highest in free energy of the top and the two sides, with no tunnelling, diffusion or count of equivalent paths. Where two fragments meet, a constant is per site, and is to be multiplied by both coverages. The adsorbate's atoms vibrate harmonically on a rigid slab, with imaginary modes and those under 50 cm⁻¹ raised to that, which understates the entropy of what is loosely bound.", "°C": [200, 300, 400], "forward": {"rev-vdW-DF2_zero_point_change_to_the_top_eV": -0.09, "rev-vdW-DF2_prefactor_over_the_top_at_300_°C_per_s": "3.4e+13", "log10_rate_constant_per_s": {"rev-vdW-DF2": [-11.6, -7.1, -4.0], "r²SCAN+rVV10": [-13.6, -8.8, -5.4], "optB88-vdW": [-13.2, -8.5, -5.1], "RPBE": [-11.3, -6.9, -3.8], "range": [2.3, 1.9, 1.6], "range_without_RPBE": [2.0, 1.7, 1.4]}}, "backward": {"rev-vdW-DF2_zero_point_change_to_the_top_eV": -0.18, "rev-vdW-DF2_prefactor_over_the_top_at_300_°C_per_s": "9.1e+11", "log10_rate_constant_per_s": {"rev-vdW-DF2": [8.7, 9.3, 9.7], "r²SCAN+rVV10": [8.1, 8.8, 9.3], "optB88-vdW": [8.2, 8.9, 9.4], "RPBE": [6.1, 7.2, 7.9], "range": [2.6, 2.1, 1.8], "range_without_RPBE": [0.6, 0.5, 0.4]}}}, "in_rev-vdW-DF2": {"apart": {"Ta(CH3O)2N*": "Ta to 1 N and 4 Ta; O to 1 Ta; N to 2 Ta", "H*": "H to 2 Ta", "Ta(CH3O)N*": "Ta to 2 N and 4 Ta; N to 2 Ta", "CH3OH*": "O to 1 Ta"}, "along_the_path": {"before": {"eV_against_the_top_on_the_structures_mesh": -1.84, "parting_Ta1–O11_Å": 2.11, "forming_O11–H13_Å": 2.54, "bonded": "Ta to 2 N and 4 Ta; O to 1 Ta; N to 2 Ta; H to 2 Ta"}, "top": {"eV_against_the_top_on_the_structures_mesh": 0.0, "parting_Ta1–O11_Å": 2.25, "forming_O11–H13_Å": 1.19, "bonded": "Ta to 2 N and 4 Ta; O to 1 Ta; N to 2 Ta"}, "after": {"eV_against_the_top_on_the_structures_mesh": -0.08, "parting_Ta1–O11_Å": 2.35, "forming_O11–H13_Å": 1.02, "bonded": "Ta to 2 N and 4 Ta; O to 1 Ta; N to 2 Ta"}}, "at_the_top": {"bonds_to_the_slab_Å": {"Ta1–N(s)": [2.03, 2.19], "Ta1–Ta(s)": [2.75, 3.25, 3.32, 3.39], "O11–Ta(s)": [2.32], "N12–Ta(s)": [2.07, 2.16]}, "own_bonds_Å": {"Ta1–O6": 1.9, "C2–O6": 1.41, "Ta1–O11": 2.25, "C7–O11": 1.46, "Ta1–N12": 1.96, "O11–H13": 1.19}, "bader_charge_e": -0.24, "bader_charges_e": {"Ta1": 2.18, "C2": 0.55, "O6": -1.16, "C7": 0.42, "O11": -1.15, "N12": -1.45}, "work_function_eV": {"clean": 4.28, "with_it": 3.33}, "d_band_centre_of_the_bonded_atoms_when_clean_eV": 0.92, "largest_move_of_a_slab_atom_Å": 0.14, "wavenumbers_cm-1": "1026i 11 36 65 88 105 117 122 153 172 183 198 226 314 327 363 474 492 678 710 938 1078 1130 1136 1138 1146 1233 1406 1428 1430 1435 1441 1443 2910 2958 2974 2978 3047 3054", "structure_Å": "Ta1 0.00 0.00 1.11; C2 -0.77 -0.63 4.19; H3 -0.25 -0.13 5.02; H4 -1.82 -0.29 4.17; H5 -0.76 -1.72 4.38; O6 -0.13 -0.35 2.98; C7 2.80 0.91 2.72; H8 2.22 1.44 3.49; H9 2.97 -0.13 3.02; H10 3.75 1.41 2.51; O11 2.03 0.91 1.48; N12 -1.53 1.11 0.57; H13 2.15 1.89 0.83; Ta(s) -1.33 0.03 -1.29; Ta(s) 0.68 -2.59 -0.86; Ta(s) 0.66 2.66 -0.88; N(s) 0.72 0.60 -0.87; Ta(s) 2.82 0.00 -0.50; N(s) -0.84 -1.57 0.13; Ta(s) -2.46 2.63 -0.48"}}, "run_times": ["a search for a fragment's poses with the learned potential PET-MAD (108 atoms): 994 s on 16 vCPUs (AMD EPYC).", "a search for a step's saddles with the learned potential PET-MAD (109 atoms): 4,399 s on 16 vCPUs (AMD EPYC).", "rev-vdW-DF2 search for a saddle and its ends in our DFT code, with the learned potential PET-MAD choosing the steps, 2 runs (109 atoms): 2,136 to 3,193 s each on 16 vCPUs (AMD EPYC, Intel Xeon).", "rev-vdW-DF2 relaxation of a slab in our DFT code (96 atoms): 72 s on 16 vCPUs (AMD EPYC).", "rev-vdW-DF2 single point on a slab in our DFT code, with a search for lower electronic states, 3 runs (96 to 109 atoms): 88 to 1,167 s each on 16 vCPUs (AMD EPYC, Intel Xeon).", "r²SCAN+rVV10 single point on a slab in our DFT code, with a search for lower electronic states, 2 runs (96 to 109 atoms): 280 to 660 s each on 16 vCPUs (AMD EPYC, Intel Xeon).", "optB88-vdW single point on a slab in our DFT code, with a search for lower electronic states, 2 runs (96 to 109 atoms): 127 to 383 s each on 16 vCPUs (Intel Xeon).", "RPBE single point on a slab in our DFT code, with a search for lower electronic states, 2 runs (96 to 109 atoms): 103 to 390 s each on 16 vCPUs (Intel Xeon).", "searches for saddles and their ends with a learned potential, and not DFT (109 atoms): 20 s on one shared H100.", "rev-vdW-DF2 force constants of an adsorbate by finite differences in our DFT code, 3 runs (109 atoms): 916 to 1,832 s each on 16 vCPUs (AMD EPYC, Intel Xeon)."]}